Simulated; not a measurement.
{"formula": "V2Ga", "space_group": "Cmcm", "property": "altermagnetism and spin splitting", "method": {"name": "r²SCAN", "program": "dft", "known_error": "Its classing of a given order agreed with a second analysis for all 137 antiferromagnets in our tests, so it is as sure as the calculated order and structure."}, "caution": "The crystal's structure or ground state is in some doubt; see the notes after the results.", "structure": {"cell": {"a": 4.066, "b": 12.096, "c": 3.345}, "sites": [["V", "4c", 0, 0.0789, 0.25], ["V", "4c", 0, 0.7616, 0.25], ["Ga", "4c", 0, 0.4084, 0.25]], "relaxed_in": "r²SCAN", "starting_structure": "a calculated one from the Alexandria database"}, "values": {"is_altermagnet": false, "largest_spin_moment_within_a_sphere_μB": 0.87}, "ground_state": {"method": "r²SCAN", "program": "dft", "energy_above_hull_meV_per_atom": 44, "magnetic_order": "antiferromagnetic"}, "notes_on_the_results": {"notes": ["In the calculated order, spins are opposed in all of the V1–V1 pairs at 2.54 Å and in none at 3.34 Å. An element's sites are numbered as they come in the structure. The real crystal's pattern can be another.", "It isn't an altermagnet, since a translation takes one spin's atoms to the other's, which makes the two spins' bands the same at every k-point. None of the orders that were searched is one.", "The remaining notes are on the crystal's structure and ground state.", "Another structure of this formula, one from OQMD in space group I4/mmm, lies 8 meV per atom below the crystal.", "DFT often gives a metal weak moments that the real one lacks, so this one's may not be real.", "In its magnetic order, a distortion strains the crystal by up to 0.2%, which is averaged out in the structure that is given."]}}